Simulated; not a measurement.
{"formula": "Rb2GeSb2", "space_group": "Ibam", "property": "electric field gradients and quadrupole couplings", "method": {"name": "r²SCAN+rVV10", "program": "dft", "known_error": "In our tests on 74 crystals, 83 quadrupole couplings of various elements lay typically 10% from the measured ones, and within 25% four times in five, though small ones can be far off."}, "notes": ["The gradients are for atoms at rest. Vzz is the tensor's principal value of largest size. A coupling is the size of eQVzz/h, for the isotope's tabulated quadrupole moment Q (Stone, IAEA, INDC(NDS)-0833, 2021).", "Spin–orbit coupling is left out, which can move the gradients at and beside Sb. In our tests it moved some heavy elements' by next to nothing, and Bi's in Bi₂Se₃ by over half.", "The remaining notes are on the crystal's structure and ground state.", "Without spin–orbit coupling, a narrow gap in r²SCAN+rVV10 of a compound of Sb, Te, Hg or Tl can be too wide as well as too narrow."], "caution": "Some of these results are doubtful; see the notes after them.", "values": {"sites": {"Rb": {"Vzz_1e21_V_per_m2": 4.49, "asymmetry": 0.27, "isotope": "87Rb", "quadrupole_coupling_size_MHz": 14.5, "highest_NQR_line_MHz": 7.33}, "Ge": {"Vzz_1e21_V_per_m2": -1.01, "asymmetry": 0.91, "isotope": "73Ge", "quadrupole_coupling_size_MHz": 4.8, "highest_NQR_line_MHz": 0.744}, "Sb": {"Vzz_1e21_V_per_m2": -38.0, "asymmetry": 0.71, "Vzz_axis": "at 86° to its shortest bond (to Ge)", "isotope": "121Sb", "quadrupole_coupling_size_MHz": 500, "highest_NQR_line_MHz": 139}}}, "structure": {"cell": {"a": 7.592, "b": 14.602, "c": 7.119}, "sites": [["Rb", "8j", 0.1698, 0.3615, 0], ["Ge", "4a", 0, 0, 0.25], ["Sb", "8j", 0.1669, 0.1053, 0]], "relaxed_in": "r²SCAN+rVV10", "starting_structure": "a calculated one from the Alexandria database"}, "ground_state": {"method": "r²SCAN+rVV10", "program": "dft", "energy_above_hull_meV_per_atom": 46, "magnetic_order": "none"}, "notes_on_the_results": {"notes": ["By Löwdin's projections, Sb's p orbital along the axis of Vzz holds 1.69 electrons, and the two across it 1.10 each on average. These counts move charge from anions to cations, so they compare only between sites with like neighbours, and to about 0.03 electron. In our tests such counts followed large changes of a gradient, but not always those of about 10%.", "Where the asymmetry is near 1, Vzz's sign and axis say little."]}, "run_times": {"this_property": ["r²SCAN+rVV10 single point with electric field gradients (10 atoms, 96 k-points): 53 s on 4 vCPUs (Intel Xeon).", "r²SCAN+rVV10 single point (10 atoms, 96 k-points): 50 s on 4 vCPUs (Intel Xeon).", "Together these used 6.9 vCPU-minutes."]}}